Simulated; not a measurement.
{"formula": "ZnSnSbP", "space_group": "I2_12_12_1", "property": "relaxed structure and formation energy", "method": {"name": "r²SCAN+rVV10", "program": "dft", "known_error": "On compounds with a large volume per atom in our tests, it missed measured formation enthalpies by 0.06 eV per atom and volumes by 1.7% on average. Its competing phases and elements may have used one too. Put on one zero, their energies agreed within 0.13 meV per atom in nine of ten, but about one magnetic run in fifty ended in another state."}, "notes": ["A learned potential took the relaxation's first steps, and DFT finished it. No distortion of lower symmetry was looked for, except any that an order of spins or orbitals brings, so the crystal may be unstable against one.", "The values with spin–orbit coupling rest on a further run, with no atom moved. All the others leave it out.", "The hull is built from a list of measured and predicted phases of these elements, in the same method. Most of those were relaxed by a learned potential and then loosely by DFT, which in a few left the potential's cell as it was.", "Our list of phases has no other structure of this formula, so none was compared.", "Its two gaps alone don't show whether spin–orbit coupling has inverted the bands.", "With spin–orbit coupling a gap in r²SCAN+rVV10 is usually too narrow, unless the bands are inverted, so it needn't be nearer the real one than the gap without."], "caution": "Some of these results are doubtful; see the notes after them.", "values": {"formation_energy_eV_per_atom": -0.118, "energy_above_hull_meV_per_atom": 56, "cohesive_energy_eV_per_atom": 2.99, "band_gap_eV": 0.16, "gap_is_direct": true, "least_direct_gap_eV": 0.16, "density_g_per_cm3": 5.29, "volume_Å3_per_atom": 26.46, "magnetic_order": "none", "formation_energy_with_spin_orbit_eV_per_atom": -0.117, "band_gap_with_spin_orbit_eV": 0.06, "least_direct_gap_with_spin_orbit_eV": 0.06, "dimensions_of_bonding": 3, "is_polar": false, "nearest_neighbours_Å": {"Zn–P": 2.4, "Sn–P": 2.58, "Zn–Sb": 2.61}, "neighbours": {"Zn": "2 P at 2.40 Å and 2 Sb at 2.61 Å [ZnP₂Sb₂ tetrahedron, angles 96 to 117°]", "Sn": "2 P at 2.58 Å and 2 Sb at 2.77 Å [SnP₂Sb₂ tetrahedron, angles 107 to 113°]", "Sb": "2 Zn at 2.61 Å and 2 Sn at 2.77 Å", "P": "2 Zn at 2.40 Å and 2 Sn at 2.58 Å [PZn₂Sn₂ tetrahedron, angles 105 to 115°]"}, "shortest_distances_of_other_pairs_Å": {"Zn–Zn": 3.87, "Sb–Sb": 3.88, "Zn–Sn": 4.0}, "lowest_mixture_of_other_formulas": [{"formula": "ZnSnP2", "space_group": "I-42d", "share_of_atoms": 0.5, "formation_energy_eV_per_atom": -0.266, "structure_is_from": "the Materials Project"}, {"formula": "ZnSnSb2", "space_group": "I-42d", "share_of_atoms": 0.5, "formation_energy_eV_per_atom": -0.083, "structure_is_from": "the Materials Project"}], "energy_above_that_mixture_meV_per_atom": 56}, "structure": {"cell": {"a": 5.919, "b": 5.958, "c": 12.005}, "sites": [["Zn", "4c", 0, 0.25, 0.1041], ["Sn", "4c", 0, 0.25, 0.6178], ["Sb", "4a", 0.2104, 0, 0.25], ["P", "4b", 0.25, 0.487, 0]], "relaxed_in": "r²SCAN+rVV10", "before_relaxation": {"source": "a calculated one from the Open Quantum Materials Database", "space_group": "I2_12_12_1", "cell": {"a": 6.004, "b": 6.027, "c": 12.151}, "sites": [["Zn", "4c", 0, 0.25, 0.1027], ["Sn", "4c", 0, 0.25, 0.6183], ["Sb", "4a", 0.2076, 0, 0.25], ["P", "4b", 0.25, 0.4877, 0]]}}, "notes_on_the_results": {"notes": ["With a gap as narrow as this crystal's, r²SCAN+rVV10 can put the wrong valley lowest, as it does in Ge.", "The formation energy is relative to hcp Zn, grey Sn, rhombohedral Sb and black P (measured enthalpies usually start from red P or else from white P, which lies higher).", "No moments survive from a start with parallel spins.", "The band gap is direct, at Γ.", "In r²SCAN+rVV10, a gap as narrow as this crystal's is often half the real one, or less."]}, "run_times": {"relaxation_and_ground_state": ["The learned potential PET-MAD, first guess at the structure, which DFT may not use (8 atoms): 14 s on 4 vCPUs (AMD EPYC).", "r²SCAN+rVV10 single point, 6 runs (8 atoms): from 8 s (72 k-points, light settings) to 22 s (48 k-points, spin-polarised) on 4 vCPUs (AMD EPYC), summing to 87 s.", "r²SCAN+rVV10 relaxation (8 atoms, 96 k-points, 6 steps): 9 s on 16 vCPUs (AMD EPYC).", "r²SCAN+rVV10 single point with band energies (8 atoms, 128 k-points, bands at 115 k-points): 13 s on 16 vCPUs (AMD EPYC).", "r²SCAN+rVV10 single point with band energies, 2 runs (8 atoms, 128 k-points, bands at 4 k-points): 13 to 14 s each on 4 vCPUs (AMD EPYC).", "r²SCAN+rVV10+SOC single point with band energies, 2 runs (8 atoms, 72 k-points): 9 s (bands at 9 k-points) and 20 s (with a search for the band edges over many further k-points) on 16 vCPUs (AMD EPYC).", "Together these used 22 vCPU-minutes."]}}